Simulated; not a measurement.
{"property": "capture of carriers at a defect's level", "host": "α-Al₂O₃", "formula": "Al2O3", "space_group": "R-3c", "defect": "Au on a site of Al", "symbol": "Au_Al", "level": "(0/-1)", "series": ["Capture at the levels of Au_Al in α-Al₂O₃", "Capture at the (0/-1) level of Au_Al in α-Al₂O₃, alone and with a neighbouring defect", "Capture at the (0/-1) level of defects on a site of Al in α-Al₂O₃", "Capture at the (0/-1) level of Au on a cation's site, in several hosts"], "method": "Every value is calculated by DFT, and not measured, in our plane-wave PAW DFT code. Each is under its method's name: the screened hybrid HSE06; DD-r²SCAN, which is r²SCAN with a share of 1/ε∞ = 0.322 of unscreened exact exchange; the middle-range hybrid HISS; or plain r²SCAN, whose gap is too narrow. The cell has 190 sites, on r²SCAN's lattice, with one mean-value k-point and smooth cutoffs centred on 510 eV (HSE06 and HISS) and 540 eV (DD-r²SCAN and r²SCAN). Each charge's start came from a search of many sites, shapes and spins in r²SCAN and HSE06. HSE06 relaxed those starts. To find two states that a downhill path joins, one charge's structure is then given the other charge and relaxed. Each method relaxed both states at those spins, and followed each along the line through the minima, with closed shells kept unpolarised. Lower electronic states were searched for at both minima's structures, and not at the other points. The points take a looser SCF tolerance than the default, which moved a test's energy by under 0.2 meV. Where the carrier leaves its orbital on the defect, the difference of the two curves is extended as a straight line. Levels have Kumagai and Oba's correction (Phys. Rev. B 89, 195205), and count from that method's own band edges. The ions beyond the cell are added, as a second vibration that a point charge displaces, to the relaxation energies, Huang–Rhys factors, light, barriers and cross-sections. Cross-sections follow Alkauskas, Yan and Van de Walle (Phys. Rev. B 90, 075202), on each method's anharmonic curves. All take HSE06's electron–phonon coupling with the bands within 26 meV of the edge, uncorrected for the cell's charge, and a point charge's Sommerfeld factor at HSE06's harmonic mean mass. That analysis is by our own code. There is no spin–orbit coupling, dispersion term, vibrational entropy or narrowing of the gap by vibrations.", "lab_check": {"result": "This kind missed most of the marks that were set before it was compared with measurements. Only its levels passed. The figures are HSE06's, mostly for Si, Ge and GaN, and no gate oxide or silicon nitride was checked.", "levels": "Passed in HSE06 and DD-r²SCAN, and missed in the other two. 55 of 57 were found, and missed by 0.13 eV on average (10% of the gap), and by up to 0.67. DD-r²SCAN's missed by 0.13, HISS's by 0.18 and r²SCAN's by 0.28. Differences within a host missed by 0.14 eV, which is 90% of their mean size, though those over 0.2 eV had the right sign in 93% of pairs. The only three in oxides (Ga₂O₃ and ZnO) were all about 0.4 eV too shallow (34 to 71% of their depth). HSE06's gaps of GaN and AlN are 8% too narrow, and the other hybrids' 5 to 16% too wide. Oxides' gaps may be further off.", "relaxation_energies": "Missed. 20 were too large by 0.17 eV on average (53% of the measured mean), as an offset and not a factor, and the other hybrids' were larger still. In GaN about 0.07 eV of that comes from how the measured ones are defined. Changes within a host were good to 28%, and those over 0.1 eV had the right sign in 96% of pairs. Ten phonon energies were 37% too low, largely as they leave out the ions beyond the cell.", "light": "Missed. All 16 energies were too low, by 0.45 eV on average (17%; DD-r²SCAN's missed by 12% and HISS's by 11%) and by up to 1.3 in ZnO, though changes over 0.2 eV within a host all had the right sign. Ten widths in GaN were within 11% on average, but their order was unreliable.", "cross_sections": "Missed badly. 30 of 44 got a value. The 16 that release under three times their relaxation energy were off by a median factor of 10, and by up to 10⁵. The other 14 were off by a median factor of about 6,000, and by up to 10¹⁰ or more, nearly all too low, as were all 7 at attractive centres.", "barriers": "Missed. The cross-sections' own had a value for only 11, which missed by 0.02 eV on average, or as much as their size. Of the 16 classical barriers on the curves, 8 were under 0.1 eV, and the rest were 0.12 to 2.3 eV. So a high barrier or a small cross-section here doesn't show that the real capture is slow."}, "known_error": "A random sample, of 69 levels of 25 defects, was repeated in HSE06 in a cell about twice as large, at one k-point. In gaps over 2 eV the levels moved by 0.3% of the gap on average, the relaxation energies by 1.5% of their mean and the barriers by 5% of theirs. In narrower gaps those were 1.3%, 7% and 27%, the last mostly in a few cases. Cross-sections typically moved under twofold, but at worst by over 10⁵ (in Ge). By the later, fuller set of those repeats, about one in nine distances between the minima, and one in seven Huang–Rhys factors, moved by 10% or more. Searching 26 crossings in all coordinates changed their barriers by about 20% of their mean, and lowered 5 by over 0.1 eV. In a small cell, VASP's HSE06 repeated 172 sums of the two relaxation energies to 0.3% of their mean in the wider gaps, and to 0.5% in the narrower. In one more it ended in another electronic state, and was 55% higher. A barrier that rests on an extended curve is rough. Searching 47 defects again, with three times the random moves, found a state that was over 0.1 eV lower at 5 of their 154 stable charges (3%), all in oxides.", "definitions": "Q is the mass-weighted distance along the straight line from the higher charge's minimum (x = 0) to the lower's (x = 1). A charge's relaxation energy is its energy at the other's structure above its own minimum. Its phonon energy is from the cell's curvature along Q about that minimum, and its Huang–Rhys factor counts the phonons in its relaxation. A barrier on the curves is the least classical energy at which the two states meet, with the carrier at its band's edge. Tunnelling or a crossing off the line can make a real activation energy far lower, and a repulsive centre's field adds to it. Marcus's is (released − λ)²/4λ, for the mean relaxation energy λ, where the two are within twofold. A capture is inverted if it releases more than the final charge's relaxation energy. Light's energies are vertical ones, between the level and that band's edge. They're given where they lie in the gap and both charges keep the carrier on the defect, and don't show that it glows. A width is at half height, for a Gaussian. It takes one vibration along the line for all those in the cell, and so is narrower than they would give wherever soft and stiff ones both take part. A cross-section is for direct capture by many phonons alone, into one final structure, and is the coefficient over √(3kT/m), with the density-of-states mass. It leaves out capture through excited or hydrogen-like states, other vibrations, Auger capture and light, so a real one can be far larger. The carrier is taken to be in its band, though many oxides trap holes by themselves. A host's atom between the sites, with an empty site beside it, has sometimes just swung aside by about 1 Å, with its bonds whole. A small v is a vacancy.", "notes_with_values_in_HSE06_unless_they_name_another_method": ["Some of these results are doubtful; see the notes after them."], "band_gap_eV": {"HSE06": 8.11, "DD-r²SCAN": 10.15, "HISS": 9.45, "r²SCAN": 7.15}, "level_above_valence_band_eV": {"HSE06": 3.68, "DD-r²SCAN": 4.65, "HISS": 4.21, "r²SCAN": 3.07}, "distance_between_the_minima_u½Å": {"HSE06": 2.84, "DD-r²SCAN": 2.88, "HISS": 2.87, "r²SCAN": 2.94}, "longest_move_of_an_atom_Å": {"HSE06": 0.17, "DD-r²SCAN": 0.18, "HISS": 0.18, "r²SCAN": 0.18}, "part_of_each_relaxation_energy_from_ions_beyond_the_cell_eV": 0.39, "states": [{"charge": 0, "net_spin_μB": 2, "structure_in_HSE06": "One Au lies on a 6-fold site of Al, with 6 O at 2.06 to 2.16 Å.", "relaxation_energy_eV": {"HSE06": 1.35, "DD-r²SCAN": 1.46, "HISS": 1.48, "r²SCAN": 1.27}, "phonon_energy_meV": {"HSE06": 33, "DD-r²SCAN": 35, "HISS": 35, "r²SCAN": 31}, "Huang_Rhys_factor": {"HSE06": 32.0, "DD-r²SCAN": 34.0, "HISS": 34.0, "r²SCAN": 32.0}}, {"charge": -1, "net_spin_μB": 1, "structure_in_HSE06": "One Au lies on a 6-fold site of Al, with 6 O at 2.05 to 2.42 Å.", "relaxation_energy_eV": {"HSE06": 1.43, "DD-r²SCAN": 1.54, "HISS": 1.56, "r²SCAN": 1.36}, "phonon_energy_meV": {"HSE06": 32, "DD-r²SCAN": 33, "HISS": 33, "r²SCAN": 30}, "Huang_Rhys_factor": {"HSE06": 36.0, "DD-r²SCAN": 38.0, "HISS": 39.0, "r²SCAN": 36.0}}], "electron_capture": {"reaction": "Au_Al(0) + e⁻ → Au_Al(-1)", "centre": "neutral", "energy_released_eV": {"HSE06": 4.43, "DD-r²SCAN": 5.5, "HISS": 5.24, "r²SCAN": 4.08}, "barrier_rests_on_an_extended_curve_in": "HSE06, DD-r²SCAN, HISS and r²SCAN", "barrier_on_the_curves_eV": {"DD-r²SCAN": "over 2.5", "HISS": "over 2.5"}, "Marcus's_barrier_eV": {"HSE06": 1.67, "DD-r²SCAN": "over 2.5", "HISS": 2.27, "r²SCAN": 1.46}, "emitted_light_eV": {"HSE06": 3.0, "DD-r²SCAN": 3.96, "HISS": 3.68, "r²SCAN": 2.72}, "its_width_at_0_K_eV": {"DD-r²SCAN": 0.65, "HISS": 0.66, "r²SCAN": 0.62}, "absorbed_light_that_frees_the_carrier_eV": {"HSE06": 5.78, "DD-r²SCAN": 6.96, "HISS": 6.72, "r²SCAN": 5.35}, "doubts_on_the_cross_section": "In HSE06 the capture releases over three times its relaxation energy, where one vibration gives far too little, and other routes usually take over.", "direct_multiphonon_cross_section_at_300_K_cm²": {"HSE06": "under 1e-24", "DD-r²SCAN": "under 1e-24", "HISS": "under 1e-24", "r²SCAN": "under 1e-24"}, "in_HSE06": {"coupling_eV_per_u½Å": 0.055, "coupling_taken_at": "Au_Al(-1)", "Sommerfeld_factor_at_300_K": 1.0}}, "hole_capture": {"reaction": "Au_Al(-1) + h⁺ → Au_Al(0)", "centre": "attractive", "energy_released_eV": {"HSE06": 3.68, "DD-r²SCAN": 4.65, "HISS": 4.21, "r²SCAN": 3.07}, "Marcus's_barrier_eV": {"HSE06": 0.94, "DD-r²SCAN": 1.65, "HISS": 1.19, "r²SCAN": 0.59}, "emitted_light_eV": {"HSE06": 2.33, "DD-r²SCAN": 3.19, "HISS": 2.73, "r²SCAN": 1.8}, "its_width_at_0_K_eV": {"HSE06": 0.62, "DD-r²SCAN": 0.64, "HISS": 0.64, "r²SCAN": 0.6}, "absorbed_light_that_frees_the_carrier_eV": {"HSE06": 5.11, "DD-r²SCAN": 6.19, "HISS": 5.77, "r²SCAN": 4.43}, "doubts_on_the_cross_section": "With the coupling at Au_Al(0) instead, HSE06 gives 4e-23 cm², though that coupling may be another orbital's. An attractive centre often captures much faster through its hydrogen-like states.", "direct_multiphonon_cross_section_at_300_K_cm²": {"HSE06": 2.2e-24, "DD-r²SCAN": "under 1e-24", "HISS": "under 1e-24", "r²SCAN": 1.6e-21}, "in_HSE06": {"coupling_eV_per_u½Å": 0.0069, "coupling_taken_at": "Au_Al(-1)", "Sommerfeld_factor_at_300_K": 15.0, "coefficient_at_300_K_cm³_per_s": 1.7e-17, "cross_section_cm²": {"150 K": "under 1e-24", "450 K": 1.8e-23}, "its_activation_energy_near_300_K_eV": 0.11}}, "agreement_between_methods": {"the_level_lies": {"in the gap's lower half": "HSE06, DD-r²SCAN, HISS and r²SCAN"}, "the_lower_barrier_on_the_curves_is": {"the hole's": "HSE06, DD-r²SCAN, HISS and r²SCAN"}, "the_electron's_capture_is": {"inverted": "HSE06, DD-r²SCAN, HISS and r²SCAN"}, "the_hole's_capture_is": {"inverted": "HSE06, DD-r²SCAN, HISS and r²SCAN"}, "range_of_λ_among_the_hybrids_as_percent_of_its_mean": 9}, "atoms_in_HSE06": {"orbital_that_takes_the_carrier": "By Löwdin's projections at x = 0.5 and one k-point, which can make like atoms differ, it has 45% on Au1 (mostly d), 18% on O1 (mostly p) and 16% on O5 (mostly p), and 0% on the half of the atoms that is furthest from the defect.", "bonds_and_near_distances_that_change_most_Å_from_0_to_-1": ["O5–Au1 2.159 → 2.419", "O6–Au1 2.159 → 2.273", "O4–Au1 2.159 → 2.266", "O5–Al1 1.995 → 1.897", "O1–Au1 2.060 → 2.151", "Al2–O7 1.968 → 2.055"], "columns": "atom | place at x = 0, in Å from the defect's middle | move to x = 1, in Å | moments at x = 0 and 1, in μB | Bader charges likewise", "nearest_atoms": ["Au1 | 0.00 0.00 0.00 | 0.00 -0.01 0.17 | 0.95 0.56 | 1.25 0.93", "O1 | 1.04 -1.56 0.84 | 0.10 -0.14 -0.01 | 0.15 -0.01 | -1.50 -1.62", "O2 | 0.83 1.69 0.84 | 0.01 0.06 -0.01 | 0.15 0.10 | -1.50 -1.53", "O3 | -1.88 -0.12 0.84 | -0.05 0.01 0.00 | 0.15 0.11 | -1.50 -1.53", "O4 | 1.56 -0.06 -1.50 | -0.01 0.02 0.01 | 0.16 0.10 | -1.53 -1.60", "O5 | -0.73 1.38 -1.50 | -0.02 0.06 -0.12 | 0.16 -0.01 | -1.53 -1.67", "O6 | -0.82 -1.32 -1.50 | 0.00 0.01 0.00 | 0.16 0.09 | -1.53 -1.60", "Al1 | 0.00 0.00 -2.75 | -0.02 0.03 0.09 | 0.00 0.00 | 2.59 2.59", "Al2 | 0.01 2.80 -0.54 | -0.03 -0.06 -0.04 | 0.00 0.00 | 2.59 2.59", "O7 | 0.73 4.07 0.78 | -0.01 0.03 -0.01 | 0.01 0.01 | -1.72 -1.72"]}, "curves_in_HSE06": {"columns": "x | Q in u½Å | the cell's energy in eV above its own minimum, of Au_Al(0) | of Au_Al(-1). Brackets mark a point that the curve leaves out, as one charge's electrons are changing their state there or before it, and a dash one that wasn't obtained.", "points": ["-1.41 | -4.00 | 2.627 | –", "-1.07 | -3.03 | 1.422 | –", "-0.72 | -2.05 | 0.619 | –", "-0.37 | -1.05 | 0.154 | (1.706)", "0.00 | 0.00 | 0.000 | (1.036)", "0.25 | 0.71 | 0.066 | 0.577", "0.50 | 1.42 | 0.254 | 0.253", "0.75 | 2.13 | 0.554 | 0.062", "1.00 | 2.84 | 0.955 | 0.000", "1.37 | 3.90 | 1.724 | 0.134", "1.79 | 5.10 | 2.796 | 0.589", "2.24 | 6.36 | 4.108 | 1.387", "2.72 | 7.72 | (5.674) | 2.583"]}, "host_crystal": {"primitive_cell_Å": ["-4.7596 0.0000 0.0000", "2.3798 -4.1219 0.0000", "-2.3798 1.3740 4.3321"], "supercell_matrix": [[-2, -3, -1], [0, 2, -1], [3, 0, -1]], "nearest_image_Å": 12.7, "means_over_directions_in_r²SCAN": {"optical_permittivity": 3.1, "static_permittivity": 10.1, "mean_longitudinal_optical_phonon_meV": 108}, "masses_of_one_band_and_valley_in_HSE06": {"electron": {"density_of_states": 0.38, "harmonic_mean": 0.38}, "hole": {"density_of_states": 2.1, "harmonic_mean": 0.9}}}, "notes_on_the_results": {"notes_with_values_in_HSE06_unless_they_name_another_method": ["In HSE06 the carrier changes its orbital on the defect between the minima. The curves keep to one orbital, so barriers beyond that change are less sure."]}, "run_times": ["HSE06 relaxation and search for lower electronic states in our DFT code, 3 runs (190 atoms): 20 to 24 s each on one H100.", "HSE06 in our DFT code: both charges' relaxations, the points of both curves, and the searches for lower electronic states (190 atoms): 197 s on one H100.", "HSE06 relaxation of the perfect supercell, and band edges in the primitive cell, in our DFT code (190 atoms): 22 s on one H200.", "HSE06 electron–phonon couplings with the band edges in our DFT code (190 atoms): 136 s on one H100.", "DD-r²SCAN in our DFT code: both charges' relaxations, the points of both curves, and the searches for lower electronic states (190 atoms): 239 s on one H100.", "DD-r²SCAN relaxation of the perfect supercell, and band edges in the primitive cell, in our DFT code (190 atoms): 14 s on one H200.", "HISS in our DFT code: both charges' relaxations, the points of both curves, and the searches for lower electronic states (190 atoms): 267 s on one H100.", "HISS relaxation of the perfect supercell, and band edges in the primitive cell, in our DFT code (190 atoms): 28 s on one H200.", "r²SCAN in our DFT code: both charges' relaxations, the points of both curves, and the searches for lower electronic states (190 atoms): 885 s on 32 vCPUs (AMD EPYC 9755).", "r²SCAN relaxation of the perfect supercell, and band edges in the primitive cell, in our DFT code (190 atoms): 12 s on 32 vCPUs (AMD EPYC)."]}